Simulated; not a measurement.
{"title": "SiH₂Cl₂(g) → SiH₂Cl* + Cl*, at whichever two nearby dimer atoms give the lowest path (bare Si and bare Si) on Si(001)-2×1, strained by −3.0% in its plane", "sort": "dissociative adsorption", "process": "epitaxy on Si from the vapour, or its doping, pretreatment or contamination", "equation": "SiH₂Cl₂(g) → SiH₂Cl* + Cl*", "surface": "Si(001)-2×1, strained by −3.0% in its plane: rows of dimers, eight to a cell. It is clean. The site is whichever two nearby dimer atoms give the lowest path (Si and Si), which are bare. In the equation, * marks a group on the surface.", "molecules": ["dichlorosilane"], "series": [{"series": "dissociative adsorption, as the strain changes (reaction: SiH₂Cl₂(g) → SiH₂Cl* + Cl*; crystal: Si; face: (001)-2×1; cover of the other sites: none; at whichever two nearby dimer atoms give the lowest path (bare Si and bare Si))", "what_changes": "the strain", "here": "strained by −3.0% in its plane"}, {"series": "dissociative adsorption, as the reaction changes (crystal: Si; face: (001)-2×1; cover of the other sites: none; strain: strained by −3.0% in its plane; at whichever two nearby dimer atoms give the lowest path (bare Si and bare Si))", "what_changes": "the reaction", "here": "SiH₂Cl₂(g) → SiH₂Cl* + Cl*"}, {"series": "dissociative adsorption, as the crystal changes (reaction: SiH₂Cl₂(g) → SiH₂Cl* + Cl*; face: (001)-2×1; cover of the other sites: none; site: whichever two nearby dimer atoms give the lowest path; strain: strained by −3.0% in its plane)", "what_changes": "the crystal", "here": "Si, at whichever two nearby dimer atoms give the lowest path (bare Si and bare Si)"}], "method": {"slab": "The slab has 7 atomic layers, and was built, before its strain, at the bulk's r²SCAN+rVV10 lattice constants. Its lowest two layers are held, as is the underside's ending of H. The top's reconstruction and cover were chosen, and weren't tested against others. For this record DFT relaxed all but the 64 held atoms of the slab's 144 (Si₁₁₂H₃₂), in a periodic cell of 14.91 by 14.91 Å at 90° (2.22 nm²) that is 27.5 Å high.", "dft": "Plane-wave PAW DFT in our DFT code, with a cutoff of 510 eV (around which the plane waves fade out), the single k-point (0.25, 0.25), Gaussian smearing of 0.02 eV and a dipole correction. Each gas is one molecule in a box, at the same cutoff. Structures were converged on r²SCAN+rVV10's own forces, to 0.03 eV/Å unless a doubt says otherwise, by our optimiser, in which a learned potential only chooses the next point. Each energy is then a single point with a search for lower electronic states, magnetic ones included. The values in HSE06-D3(BJ), rev-vdW-DF2 and RPBE are such single points on r²SCAN+rVV10's structures, and not those methods' own minima or saddles. RPBE has no dispersion term, so can put a state that dispersion binds, as it does a large adsorbed molecule, far too high.", "search": "Paths were searched with the potential PET-MAD (PET-MAD-S 1.6, learned from r²SCAN without spin), with D3(BJ) added. From 10 choices of reacting atoms it relaxed 112 poses with the bonds half made, tried to climb from 22 of them to saddles, and drove the bonds from 10 other starts, and found 5 paths, repeats included. The choices were of these sorts: the two halves go to the two atoms of one dimer; the two halves go to neighbouring atoms of two dimers in one row; the two halves go to facing atoms of two dimer rows; the two halves go to opposite ends of two neighbouring dimers. 4 of the lowest paths were then tried in DFT. The record gives one that runs downhill from the gas if there is one, and otherwise the lowest, preferring those without side reactions. Each saddle has a negative curvature in DFT, and was followed down on both sides. A lower path, or another reaction altogether, may exist. Any barrier between the gas and the path's start wasn't searched for in DFT.", "zero_point_terms": "They are harmonic, from the vibrations of 11 atoms at and around the reacting bonds, with all the others held. Each is for r²SCAN+rVV10's own states, and needn't suit a method whose value is between others.", "warnings": "The optimiser's points go through the program's interface for dynamics, which can warn of a trajectory's energy whenever the search jumps to an unrelated structure. A real change of electronic state at a given structure shows against its single point, and is then listed as a doubt."}, "known_errors": ["This sort of step missed our check against measurements. Against 3 measured activation energies of hydrides' and HCl's sticking on Si(001) and Ge(001), with zero-point terms added and the lowest of our mechanisms for each, r²SCAN+rVV10 was off by 0.33 eV on average (98% of their mean size), and too low in each. On the same structures the error was 0.26 eV (77%) in HSE06-D3(BJ), 0.21 eV (62%) in rev-vdW-DF2, 0.19 eV (57%) in RPBE. An apparent activation energy of sticking is only a rough measure of the saddle's energy from the gas.", "In 94 random steps of this kind, a second search with two to four times the tries found a path more than 0.1 eV lower, or one with no barrier, in 6, where barriers averaged 1.0 eV. Six slower ones hadn't ended, and neither search can find a mechanism that wasn't among its routes.", "On our structures, mostly of non-metals, VASP's single points repeated 133 of r²SCAN+rVV10's barriers to 0.008 eV on average (1% of their mean size), and 159 reaction energies to 0.012 eV (1%). A finer k-mesh moved such values by under 0.01 eV on average (under 1%), and by 0.17 eV at most.", "Energies are electronic ones, extrapolated to no smearing, with no zero-point, thermal or entropy terms and no spin–orbit coupling. They hold for this slab and coverage, and the slab's size wasn't varied for this case."], "reacting_bonds": {"site_and_mechanism": "the two halves go to the two atoms of one dimer", "bonds_to_form": ["Si145–Si11", "Cl146–Si12"], "bonds_to_break": ["Si145–Cl146"]}, "outcome": "One saddle was found on the path.", "values": [{"quantity": "barrier", "definition": "The energy of the saddle less that of the path's start.", "eV": {"r²SCAN+rVV10": 0.11, "HSE06-D3(BJ)": 0.12, "rev-vdW-DF2": 0.14, "RPBE": 0.15}, "agreement": "The slab's 3 methods with dispersion span 0.03 eV, or 27% of r²SCAN+rVV10's value.", "zero_point_term_to_add_eV": {"r²SCAN+rVV10": -0.01}}, {"quantity": "saddle's energy from the gas", "definition": "The energy of the saddle less that of the reactants apart. It's negative where the saddle lies below the gas's level.", "eV": {"r²SCAN+rVV10": -0.35, "HSE06-D3(BJ)": -0.49, "rev-vdW-DF2": -0.29, "RPBE": 0.26}, "agreement": "The slab's 3 methods with dispersion agree on the sign, and span 0.20 eV, or 57% of r²SCAN+rVV10's value. RPBE, without dispersion, has the opposite sign to r²SCAN+rVV10.", "zero_point_term_to_add_eV": {"r²SCAN+rVV10": 0.0}}, {"quantity": "reverse barrier", "definition": "The energy of the saddle less that of the path's end.", "eV": {"r²SCAN+rVV10": 1.93, "HSE06-D3(BJ)": 1.99, "rev-vdW-DF2": 1.84, "RPBE": 1.69}, "agreement": "The slab's 3 methods with dispersion span 0.15 eV, or 8% of r²SCAN+rVV10's value.", "zero_point_term_to_add_eV": {"r²SCAN+rVV10": -0.02}}, {"quantity": "largest rise", "definition": "Each method's own largest rise from one state to a later one, between the reactants and the products, among the states that it calculated. In r²SCAN+rVV10 it's from the path's start to the saddle.", "eV": {"r²SCAN+rVV10": 0.11, "HSE06-D3(BJ)": 0.12, "rev-vdW-DF2": 0.14, "RPBE": 0.26}, "agreement": "The slab's 3 methods with dispersion span 0.03 eV, or 27% of r²SCAN+rVV10's value.", "zero_point_term_to_add_eV": {"r²SCAN+rVV10": -0.01}}, {"quantity": "adsorption energy", "definition": "The energy of the path's start less that of the reactants apart. It's negative where the gas binds, before it reacts. Only places near the reacting sites were searched.", "eV": {"r²SCAN+rVV10": -0.46, "HSE06-D3(BJ)": -0.62, "rev-vdW-DF2": -0.43, "RPBE": 0.11}, "agreement": "The slab's 3 methods with dispersion agree on the sign, and span 0.19 eV, or 41% of r²SCAN+rVV10's value. RPBE, without dispersion, has the opposite sign to r²SCAN+rVV10.", "zero_point_term_to_add_eV": {"r²SCAN+rVV10": 0.02}}, {"quantity": "reaction energy", "definition": "The energy of the path's end less that of the reactants apart. It's negative where the step releases energy. The product is the minimum in which this path ends, and may not be the lowest.", "eV": {"r²SCAN+rVV10": -2.28, "HSE06-D3(BJ)": -2.48, "rev-vdW-DF2": -2.13, "RPBE": -1.43}, "agreement": "The slab's 3 methods with dispersion agree on the sign, and span 0.35 eV, or 15% of r²SCAN+rVV10's value. RPBE, without dispersion, has the same sign as r²SCAN+rVV10.", "zero_point_term_to_add_eV": {"r²SCAN+rVV10": 0.02}}], "rate_constants": {"about": "log₁₀ of rates in s⁻¹ over one saddle at one site, by harmonic transition-state theory. Each takes its method's energies, and r²SCAN+rVV10's quantum vibrations of the atoms that the zero-point terms cover, with those under 50 cm⁻¹ raised to that. The spread is that of the methods with dispersion. It isn't the whole error, since tunnelling, other paths, anharmonic motion and the other atoms' entropy are left out. None is given where a barrier is too low for the theory, or from a molecule that the method binds by under 3kT. They haven't been checked against measurements, and aren't rates of growth or etching.", "tables": [{"of": "From the gas over the saddle. It's for a free site and an ideal gas at 1 Torr, and holds while adsorbed molecules mostly desorb again. None is given where they would mostly fill the site.", "rates": [{"celsius": 400, "log10_per_second": {"r²SCAN+rVV10": 3.0, "HSE06-D3(BJ)": 4.1, "rev-vdW-DF2": 2.6, "RPBE": -1.5}, "spread_in_decades": 1.5}, {"celsius": 600, "log10_per_second": {"r²SCAN+rVV10": 2.6, "HSE06-D3(BJ)": 3.5, "rev-vdW-DF2": 2.3, "RPBE": -0.9}, "spread_in_decades": 1.2}, {"celsius": 800, "log10_per_second": {"r²SCAN+rVV10": 2.4, "HSE06-D3(BJ)": 3.1, "rev-vdW-DF2": 2.2, "RPBE": -0.4}, "spread_in_decades": 0.9}, {"celsius": 1000, "log10_per_second": {"r²SCAN+rVV10": 2.3, "HSE06-D3(BJ)": 2.9, "rev-vdW-DF2": 2.1, "RPBE": -0.1}, "spread_in_decades": 0.8}]}, {"of": "From the path's start over the saddle. The molecule can desorb instead, so this doesn't rank gases by how readily they react.", "rates": [{"celsius": 400, "log10_per_second": {"r²SCAN+rVV10": 11.1, "HSE06-D3(BJ)": 11.0, "rev-vdW-DF2": 10.9, "RPBE": null}, "spread_in_decades": 0.2}, {"celsius": 600, "log10_per_second": {"r²SCAN+rVV10": 11.3, "HSE06-D3(BJ)": 11.2, "rev-vdW-DF2": 11.1, "RPBE": null}, "spread_in_decades": 0.2}, {"celsius": 800, "log10_per_second": {"r²SCAN+rVV10": 11.4, "HSE06-D3(BJ)": 11.3, "rev-vdW-DF2": 11.2, "RPBE": null}, "spread_in_decades": 0.2}, {"celsius": 1000, "log10_per_second": {"r²SCAN+rVV10": 11.5, "HSE06-D3(BJ)": 11.4, "rev-vdW-DF2": 11.3, "RPBE": null}, "spread_in_decades": 0.2}]}, {"of": "Backwards from the path's end over the saddle.", "rates": [{"celsius": 400, "log10_per_second": {"r²SCAN+rVV10": -2.2, "HSE06-D3(BJ)": -2.6, "rev-vdW-DF2": -1.5, "RPBE": -0.3}, "spread_in_decades": 1.1}, {"celsius": 600, "log10_per_second": {"r²SCAN+rVV10": 1.1, "HSE06-D3(BJ)": 0.8, "rev-vdW-DF2": 1.7, "RPBE": 2.5}, "spread_in_decades": 0.9}, {"celsius": 800, "log10_per_second": {"r²SCAN+rVV10": 3.2, "HSE06-D3(BJ)": 3.0, "rev-vdW-DF2": 3.7, "RPBE": 4.4}, "spread_in_decades": 0.7}, {"celsius": 1000, "log10_per_second": {"r²SCAN+rVV10": 4.6, "HSE06-D3(BJ)": 4.4, "rev-vdW-DF2": 5.0, "RPBE": 5.6}, "spread_in_decades": 0.6}]}]}, "notes": ["A separate search over sites and conformers found no product of this equation alone that lies more than 0.05 eV below this path's.", "HSE06-D3(BJ)'s values are less sure, since the program warned of the surface before the step, the path's start, the saddle and the path's end (dispersion reference change)."], "states": {"about": "All of these are r²SCAN+rVV10's, unless a key names another method. An atom's number is its place in the cell, and a bonded neighbour is any atom within about 1.3 times the sum of the covalent radii, which at a saddle can be a mere contact. Energies count from the surface before the step, with any arriving gas far away. An imaginary wavenumber is from DFT's curvature along a direction that the optimiser's model gave, so its size is a lower limit. Stiff vibrations are the harmonic ones above 1300 cm⁻¹, of the atoms around the reacting bonds alone. Bader's charges are left out where their basins were doubtful, and on a slab with covalent bonds between like atoms, where their signs can mislead. Löwdin's are on another scale, and are too positive by the electrons that their orbitals miss, as their mean shows. A slab's gap and edges are those of the whole thin slab at its k-points, surface states and underside included, so they aren't the material's own. Those points omit Γ, so they can overstate even the slab's gap, and serve only to compare states. Where a molecule has no bound empty level, its LUMO is a state of its box. The dipole is the whole cell's, and is positive where its positive end is on top.", "in_order": [{"state": "the surface before the step", "is": "a minimum", "bonded_neighbours_Å": {"Si11": "Si12 2.34, Si23 2.37, Si27 2.37", "Si12": "Si24 2.30, Si28 2.30, Si11 2.34"}, "loewdin_charges_e": {"Si11": -0.12, "Si12": 0.26, "mean of all atoms": 0.04}, "gap_eV": {"r²SCAN+rVV10": 0.88, "HSE06-D3(BJ)": 1.29}, "band_edges_from_the_vacuum_eV": {"r²SCAN+rVV10": {"highest_filled": -5.46, "lowest_empty": -4.58}, "HSE06-D3(BJ)": {"highest_filled": -5.64, "lowest_empty": -4.36}}, "dipole_e_Å": -0.28}, {"state": "the arriving gas", "is": "a molecule of SiH₂Cl₂", "lengths_Å": {"Si145–Cl146": 2.04}, "stiff_vibrations_per_cm": [2268, 2280], "bonded_neighbours_Å": {"Si145": "H148 1.47, H149 1.47, Cl146 2.04, Cl147 2.04", "Cl146": "Si145 2.04"}, "loewdin_charges_e": {"Si145": 0.97, "Cl146": -0.24, "mean of all atoms": 0.07}, "homo_lumo_gap_eV": {"r²SCAN+rVV10": 7.38, "HSE06-D3(BJ)": 8.03}}, {"state": "the path's start", "is": "a minimum", "energy_eV": -0.46, "lengths_Å": {"Si145–Si11": 3.55, "Cl146–Si12": 2.55, "Si145–Cl146": 2.11}, "stiff_vibrations_per_cm": [2287, 2318], "bonded_neighbours_Å": {"Si11": "Si23 2.37, Si27 2.37, Si12 2.38", "Si12": "Si28 2.31, Si24 2.32, Si11 2.38, Cl146 2.55", "Si145": "H149 1.47, H148 1.47, Cl147 2.03, Cl146 2.11", "Cl146": "Si145 2.11, Si12 2.55"}, "loewdin_charges_e": {"Si11": -0.2, "Si12": 0.27, "Si145": 0.93, "Cl146": -0.1, "mean of all atoms": 0.04}, "gap_eV": {"r²SCAN+rVV10": 0.91, "HSE06-D3(BJ)": 1.32}, "dipole_e_Å": 0.05}, {"state": "the saddle", "is": "a saddle", "energy_eV": -0.35, "lengths_Å": {"Si145–Si11": 2.8, "Cl146–Si12": 2.31, "Si145–Cl146": 2.22}, "angles_deg": {"Cl146–Si145–Si11": 82, "Si145–Cl146–Si12": 101}, "imaginary_wavenumber_per_cm": 62, "stiff_vibrations_per_cm": [2223, 2279], "bonded_neighbours_Å": {"Si11": "Si27 2.34, Si23 2.35, Si12 2.36, Si145 2.80", "Si12": "Cl146 2.31, Si28 2.31, Si24 2.31, Si11 2.36", "Si145": "H149 1.47, H148 1.47, Cl147 2.10, Cl146 2.22, Si11 2.80", "Cl146": "Si145 2.22, Si12 2.31"}, "loewdin_charges_e": {"Si11": -0.15, "Si12": 0.29, "Si145": 0.82, "Cl146": -0.06, "mean of all atoms": 0.04}, "gap_eV": {"r²SCAN+rVV10": 0.92, "HSE06-D3(BJ)": 1.33}, "dipole_e_Å": -0.37}, {"state": "the path's end", "is": "a minimum", "energy_eV": -2.28, "lengths_Å": {"Si145–Si11": 2.34, "Cl146–Si12": 2.08, "Si145–Cl146": 4.24}, "stiff_vibrations_per_cm": [2197, 2236], "bonded_neighbours_Å": {"Si11": "Si23 2.33, Si27 2.33, Si145 2.34, Si12 2.40", "Si12": "Cl146 2.08, Si24 2.33, Si28 2.33, Si11 2.40", "Si145": "H148 1.48, H149 1.49, Cl147 2.08, Si11 2.34", "Cl146": "Si12 2.08"}, "loewdin_charges_e": {"Si11": -0.01, "Si12": 0.38, "Si145": 0.64, "Cl146": -0.23, "mean of all atoms": 0.04}, "gap_eV": {"r²SCAN+rVV10": 0.92, "HSE06-D3(BJ)": 1.34}, "dipole_e_Å": -0.27}]}, "structures": {"about": "Positions in Å of the reacting groups and the atoms that hold them, with the vacuum along +z. The slab is periodic in its plane, so two bonded atoms may be printed a cell apart. The minima and saddles are r²SCAN+rVV10's.", "the path's start": "Si11 8.00 7.45 15.51; Si12 10.30 7.46 14.86; Si23 7.55 5.71 13.97; Si24 11.08 5.48 13.95; Si27 7.55 9.20 13.97; Si28 11.08 9.44 13.95; Si145 9.92 7.66 18.49; Cl146 11.50 7.46 17.11; Cl147 10.82 7.83 20.30; H148 9.21 8.90 18.16; H149 9.14 6.42 18.43", "the saddle": "Si11 8.08 7.46 15.38; Si12 10.39 7.46 14.91; Si23 7.54 5.67 13.96; Si24 11.10 5.47 13.96; Si27 7.54 9.24 13.96; Si28 11.10 9.44 13.96; Si145 8.87 7.54 18.07; Cl146 10.90 7.47 17.17; Cl147 9.67 7.62 20.01; H148 8.25 8.87 17.99; H149 8.19 6.24 18.12", "the path's end": "Si11 8.17 7.42 15.17; Si12 10.57 7.44 15.14; Si23 7.57 5.61 13.84; Si24 11.10 5.50 13.96; Si27 7.53 9.29 13.93; Si28 11.08 9.40 13.98; Si145 7.09 7.00 17.19; Cl146 11.30 7.44 17.09; Cl147 7.21 4.94 17.51; H148 7.67 7.65 18.38; H149 5.64 7.33 17.09"}, "run_times": ["relaxations with the learned potential PET-MAD and D3(BJ) (144 atoms): 42 s on 8 vCPUs (AMD EPYC).", "r²SCAN+rVV10 relaxation in our DFT code, with the learned potential PET-MAD choosing the steps, 8 runs (144 to 149 atoms): 58 to 220 s each on 16 vCPUs (AMD EPYC, Intel Xeon, Intel Xeon Platinum 8488C).", "r²SCAN+rVV10 single point in our DFT code, with a search for lower electronic states, 11 runs (144 to 149 atoms): 122 to 337 s each on 16 vCPUs (AMD EPYC, Intel Xeon).", "search for the step's paths with the learned potential PET-MAD and D3(BJ) (149 atoms): 5,356 s on 16 vCPUs (AMD EPYC).", "r²SCAN+rVV10 relaxation of a molecule in our DFT code, with the learned potential PET-MAD choosing the steps (5 atoms): 17 s on 8 vCPUs (AMD EPYC).", "r²SCAN+rVV10 single point of a molecule in our DFT code, with a search for lower electronic states (5 atoms): 21 s on 8 vCPUs (AMD EPYC).", "r²SCAN+rVV10 search for saddles and their ends in our DFT code, with the learned potential PET-MAD choosing the steps (149 atoms): 978 s on 16 vCPUs (AMD EPYC).", "rev-vdW-DF2 single point of a molecule in our DFT code, with a search for lower electronic states (5 atoms): 11 s on 8 vCPUs (AMD EPYC).", "RPBE single point of a molecule in our DFT code, with a search for lower electronic states (5 atoms): 7 s on 8 vCPUs (AMD EPYC).", "HSE06-D3(BJ) single point of a molecule in our DFT code, with a search for lower electronic states (5 atoms): 16 s on 8 vCPUs (AMD EPYC).", "rev-vdW-DF2 single point in our DFT code, with a search for lower electronic states (144 atoms): 62 s on 16 vCPUs (AMD EPYC).", "RPBE single point in our DFT code, with a search for lower electronic states (144 atoms): 51 s on 16 vCPUs (AMD EPYC).", "HSE06-D3(BJ) single point in our DFT code, with a search for lower electronic states (144 atoms): 19 s on one H200.", "rev-vdW-DF2 single points on 3 structures in our DFT code, with a search for lower electronic states (149 atoms): 330 s on 16 vCPUs (Intel Xeon).", "RPBE single points on 3 structures in our DFT code, with a search for lower electronic states (149 atoms): 190 s on 16 vCPUs (AMD EPYC).", "HSE06-D3(BJ) single points on 3 structures in our DFT code, with a search for lower electronic states (149 atoms): 55 s on one H200.", "r²SCAN+rVV10 force constants by finite differences in our DFT code, 4 runs (144 to 149 atoms): 395 to 1,202 s each on 16 vCPUs (AMD EPYC, Intel Xeon).", "r²SCAN+rVV10 force constants by finite differences in our DFT code (5 atoms): 58 s on 8 vCPUs (AMD EPYC).", "search for the lowest product with the learned potential PET-MAD and D3(BJ) (149 atoms): 443 s on 16 vCPUs (AMD EPYC)."]}